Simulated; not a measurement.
{"formula": "PuS", "space_group": "R-3m", "property": "altermagnetism and spin splitting", "method": {"name": "r²SCAN", "program": "dft", "known_error": "Its classing of a given order agreed with a second analysis for all 137 antiferromagnets in our tests, so it is as sure as the calculated order and structure."}, "notes": ["These values belong to the calculated collinear order, which may well not be the real one, and another order would have others.", "The values leave out spin–orbit coupling.", "The remaining notes are on the crystal's structure and ground state.", "A partly filled 5f shell has several states in r²SCAN, and a calculation can end in one that is up to 0.1 eV per atom above the lowest, with another gap and another ranking of the magnetic orders. In our tests, r²SCAN's volumes for metals with moments on plutonium ran from 6% too small to 10% too large. An order of the 5f electrons can distort a crystal far more here than it really does: in our tests it strained a cubic one by 3.5%.", "The moments on plutonium are the spins alone, without the orbital moment, which opposes the spin and is usually as large or larger. The real moments on plutonium, and their order, may be quite different, and in many such metals they vanish. With five 5f electrons plutonium's real moment is about 1 μB at most, and with six it is zero, so a larger spin here doesn't mean a larger real moment.", "DFT can miss strong correlation in the 5f bands of plutonium, so the real states at the Fermi level may be quite different.", "r²SCAN can give a metal moments that are too large, or that the real one lacks, and can choose the wrong order."], "structure": {"cell": {"a": 3.88, "c": 10.205}, "sites": [["Pu", "3a", 0, 0, 0], ["S", "3b", 0, 0, 0.5]], "relaxed_in": "r²SCAN", "starting_structure": "a measured one from the Crystallography Open Database"}, "values": {"is_altermagnet": false, "largest_spin_moment_within_a_sphere_μB": 4.88}, "ground_state": {"method": "r²SCAN", "program": "dft", "energy_above_hull_meV_per_atom": 0, "magnetic_order": "antiferromagnetic"}, "notes_on_the_results": {"notes": ["In the calculated order, spins are parallel out to 3.88 Å, and opposed in all of the Pu–Pu pairs at 4.07 Å and in all at 5.63 Å. The real crystal's pattern can be another.", "It isn't an altermagnet, since a translation takes one spin's atoms to the other's, which makes the two spins' bands the same at every k-point. None of the orders that were searched is one.", "The remaining notes are on the crystal's structure and ground state.", "The crystal's relaxation began in space group Fm-3m with 2 atoms in the primitive cell, and didn't keep that symmetry.", "Spin–orbit coupling takes the ground state's density of states at the Fermi level from 0.45 to 0.00 per eV per atom."]}}